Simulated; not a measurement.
{"formula": "V(CO3)2", "space_group": "C2/c", "property": "relaxed structure and formation energy", "method": {"name": "r²SCAN+U (U = 1 eV on V)", "program": "dft", "known_error": "On oxides and halides with a U in our tests, it missed measured formation enthalpies by 0.03 eV per atom and volumes by 1% on average. Its competing phases and elements may have used any of our builds. Put on one zero, their energies agreed within 0.13 meV per atom in nine of ten, but about one magnetic run in fifty ended in another state."}, "notes": ["A learned potential took the relaxation's first steps, and DFT finished it. No distortion of lower symmetry was looked for, except any that an order of spins or orbitals brings, so the crystal may be unstable against one.", "The hull is built from a list of measured and predicted phases of these elements, in the same method. Most of those were relaxed by a learned potential and then loosely by DFT, which in a few left the potential's cell as it was.", "The energies of the metals with a U, and of O₂, F₂ and Cl₂, each have a shift that is fitted to measured formation enthalpies.", "A label such as O1 counts that element's sites, in the structure's order.", "The formation energy is relative to V's fitted energy, graphite and O₂'s fitted energy.", "In our tests on six oxides and oxyhalides of Ti or V with one d electron, the gap in r²SCAN with a U was 0.1 to 0.7 eV too narrow in three, but about 0.8 too wide in the three whose measured gaps are only 0.1 to 0.2 eV.", "r²SCAN+U can choose the wrong magnetic order, or give one to a crystal that really has none.", "A U can give moments to a compound with one d electron that really has none, as it does the metal SrVO₃, and VO₂, whose ions really pair."], "caution": "Some of these results are doubtful; see the notes after them.", "values": {"formation_energy_eV_per_atom": -1.72, "energy_above_hull_meV_per_atom": 77, "band_gap_eV": 0.89, "gap_is_direct": false, "least_direct_gap_eV": 1.15, "density_g_per_cm3": 2.55, "volume_Å3_per_atom": 12.36, "magnetic_order": "ferromagnetic", "kind_of_order_is_decided_in_this_method": false, "net_moment_μB_per_formula_unit": 1.0, "dimensions_of_bonding": 3, "is_polar": false, "nearest_neighbours_Å": {"C–O": 1.25, "V–O": 1.84}, "neighbours": {"V": "6 O (2 at 1.84, 2 at 1.95 and 2 at 1.96 Å) [VO₆ octahedron, angles 85 to 96°]", "C": "3 O (1 at 1.25, 1 at 1.26 and 1 at 1.31 Å)", "O1": "1 C at 1.31 Å and 1 V at 1.84 Å (C–O–V 138°)", "O2": "1 C at 1.25 Å and 1 V at 1.96 Å (C–O–V 143°)", "O3": "1 C at 1.26 Å and 1 V at 1.95 Å (C–O–V 143°)"}, "lowest_mixture_of_other_formulas": [{"formula": "CO2", "space_group": "Pa-3", "share_of_atoms": 0.667, "formation_energy_eV_per_atom": -1.463, "structure_is_from": "the Materials Project"}, {"formula": "VO2", "space_group": "P2_1/c", "share_of_atoms": 0.333, "formation_energy_eV_per_atom": -2.465, "structure_is_from": "our own calculations"}], "energy_above_that_mixture_meV_per_atom": 77}, "structure": {"cell": {"a": 8.072, "b": 8.996, "c": 6.406, "beta": 106.87}, "sites": [["V", "4e", 0, 0.1736, 0.25], ["C", "8f", 0.2072, 0.1019, 0.7], ["O", "8f", 0.0865, 0.1709, 0.5496], ["O", "8f", 0.1521, 0.3343, 0.2096], ["O", "8f", 0.1811, 0.0288, 0.2562]], "relaxed_in": "r²SCAN+U (U = 1 eV on V)", "before_relaxation": {"source": "a calculated one from the Alexandria database", "space_group": "C2/c", "cell": {"a": 8.454, "b": 8.92, "c": 6.885, "beta": 110.62}, "sites": [["V", "4e", 0, 0.1707, 0.25], ["C", "8f", 0.2081, 0.1024, 0.6962], ["O", "8f", 0.0884, 0.1675, 0.5408], ["O", "8f", 0.149, 0.3354, 0.2211], ["O", "8f", 0.1798, 0.023, 0.2674]]}}, "notes_on_the_results": {"notes": ["Through its 6 O, V shares corners with 6 C. Through its 3 O, C shares corners with 3 V.", "Another structure of this formula, one from the Materials Project in space group P2_1/c, lies 23 meV per atom below the crystal. That structure has a formation energy of −1.744 eV per atom and 10.9 Å³ per atom, and is listed with 18 atoms in its primitive cell. On its own mesh of k-points, that structure's gap is 1.1 eV in r²SCAN+U (a full calculation may find another magnetic order, and a gap that differs by about 1 eV).", "The magnetic order is undecided, since the lowest states are too close to rank with confidence.", "The gap depends on the order: in r²SCAN+U and on the same k-points, another state, with opposed spins and no net moment, has a gap that is 0.23 eV wider.", "Occupations of the d shells' natural orbitals, out of 1 for each spin, with U = 1 eV on V: V, majority 0.97, 0.33, 0.27, 0.26, 0.23 and minority 0.29, 0.26, 0.18, 0.17, 0.10.", "The electrons with a U may settle in several states, and this is the lowest that a search found in this cell.", "The band gap is indirect, from Γ to the zone-boundary point k = (0, 1, 0). Both edges of the gap belong to the majority spin. The least direct gap within one spin lies at a point near k = (0.11, 0, 0.19). Here k is in the reciprocal axes of the conventional cell."]}, "run_times": {"relaxation_and_ground_state": ["The learned potential PET-OMat, first guess at the structure, which DFT may not use (18 atoms): 9 s on 4 vCPUs (Intel Xeon).", "r²SCAN+U single point, 5 runs (18 atoms): from 7 s (3×3×3 k-mesh, spin-polarised, light settings) to 17 s (45 k-points, spin-polarised) on 4 vCPUs (AMD EPYC), summing to 60 s.", "r²SCAN+U single point, 23 runs (spin-polarised): from 7 s (18 atoms, 120 k-points, light settings) to 39 s (36 atoms, 108 k-points) on 16 vCPUs (AMD EPYC), summing to 6.3 min.", "r²SCAN+U search for the lowest filling of the orbitals, 2 runs (18 atoms, 12 k-points, spin-polarised, light settings): 10 to 37 s each on 4 vCPUs (AMD EPYC).", "r²SCAN+U relaxation, 4 runs (spin-polarised): from 12 s (18 atoms, 100 k-points, 2 steps) to 37 s (36 atoms, 24 k-points, 12 steps) on 16 vCPUs (AMD EPYC), summing to 99 s.", "r²SCAN+U single point with band energies, 2 runs (18 atoms, 6×6×6 k-mesh, spin-polarised): 18 s (bands at 21 k-points) and 22 s (bands at 177 k-points) on 16 vCPUs (AMD EPYC).", "Together these used 2.4 vCPU-hours."]}}